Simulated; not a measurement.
{"material": "amorphous B₅₂C₄₈ at 2.981 g/cm³", "family": "covalent amorphous films", "design": {"base": "B", "second": "C", "second_percent": 48, "third": null, "third_percent": 0, "fourth": null, "fourth_percent": 0, "packing": 103}, "nominal_atomic_percent": {"B": 52.0, "C": 48.0}, "method": "One cell of this glass, which learned potentials quenched from the melt and DFT then relaxed. One cell's values scatter about the glass's. Springs hindered gas molecules from forming while it was hot, and where there is Si they also hinder any O from bonding to C or H. The density is an input. So fast a quench leaves far more dangling bonds than a real film has, and the composition may really crystallise or unmix. VASP then calculated the cells in r²SCAN+rVV10 at one k-point, without spin. A cell counts as relaxed if no force is over 0.15 eV/Å. A learned potential proposes how the ions follow a strain or a field, and directions in which it slides are pinned. That can leave one cell's modulus a fifth too high. The moduli are Voigt's averages, an upper bound. Neighbours are counted within 0.4 Å of the sum of their covalent radii but not across four-membered rings, and their means are over the atoms other than hydrogen. The mean bond length averages each kind of bond's median, and leaves out bonds to hydrogen. The formation energy is from the elements' crystals and molecules, whose runs had their own cutoff and k-meshes, with no correction. The electrons' responses are plain r²SCAN's. The spectrum is of independent electrons on a finer mesh, with the empty bands raised by HSE06's shift. The index is at 633 nm, from ε∞ in a finite field, with that spectrum's dispersion. A defect's absorption can pull a cell's index below √ε∞.", "check_against_measurements": {"summary": "Against measurements on deposited films, at their measured densities, this method's mean error, and its root-mean-square error in a change, were: Young's modulus 15% high and 31% (9 cases, and 4 with no value); index 31% high and 76% (10 cases, and 7 with no value); dielectric constant κ 4% low and 23% (13 cases, and 1 with no value). Over amorphous materials of all sorts, they were 1% high and 2% for 50 bond lengths, and 1% high and 13% for 53 coordination numbers. The index did no better than predicting no change. No formation energy or thermal conductivity was compared.", "properties": {"Young's modulus": {"bar": "missed, with an error in a change of 31%, against a bar of 22% and 143% for predicting no change", "least_change_taken_as_resolved": "37%"}, "dielectric constant κ": {"bar": "missed, with an error in a change of 23%, against a bar of 15% and 40% for predicting no change", "least_change_taken_as_resolved": "27%"}, "mean bond length": {"bar": "missed, with an error in a change of 2.7% among films, against a bar of 2% and 22% for predicting no change", "least_change_taken_as_resolved": "4%"}, "mean coordination number": {"bar": "missed, with an error in a change of 13% (15% among films), against a bar of 10% and 69% for predicting no change", "least_change_taken_as_resolved": "17%"}}, "failed": {"refractive index": "an error in a change of 76%, against a bar of 3.5% and 18% for predicting no change"}}, "atoms_in_the_cell": {"B": 52, "C": 48}, "density_g_per_cm3": 2.981, "youngs_modulus_gpa": 498.098, "mean_coordination": 4.5, "mean_bond_length_angstrom": 1.62, "formation_energy_ev_per_atom": 0.481, "pressure_gpa": 25.773, "bulk_modulus_gpa": 349.636, "shear_modulus_gpa": 197.257, "hse06_gap_between_levels_at_gamma_ev": 0.615, "failures": ["It gave no response to a field. The electrons didn't reach self-consistency."], "structure_from_the_learned_potential": {"cubic_cell_side_angstrom": 8.592, "positions_angstrom": {"B": [[7.524, 4.071, 6.735], [1.405, 5.394, 2.268], [4.07, 8.494, 5.532], [8.263, 7.576, 5.905], [6.942, 4.568, 5.173], [7.848, 3.057, 8.042], [2.286, 3.5, 7.554], [0.826, 4.616, 3.71], [1.399, 3.77, 6.148], [3.375, 3.597, 6.263], [5.119, 0.306, 3.259], [5.731, 6.911, 4.877], [6.834, 8.577, 2.643], [2.339, 7.31, 2.634], [5.423, 0.037, 1.564], [4.146, 5.087, 5.913], [6.443, 1.857, 5.773], [6.484, 5.353, 6.775], [4.136, 3.776, 1.013], [0.482, 4.178, 7.542], [1.884, 3.701, 2.463], [0.419, 7.729, 3.306], [2.2, 7.15, 5.171], [3.691, 1.917, 0.525], [3.687, 4.818, 7.597], [0.107, 0.761, 5.249], [3.749, 6.514, 6.791], [8.464, 3.89, 1.005], [4.228, 7.789, 0.667], [4.011, 0.998, 2.046], [5.105, 6.115, 2.328], [6.851, 0.564, 7.897], [0.404, 2.536, 5.618], [1.133, 6.642, 7.62], [6.269, 1.245, 4.052], [0.544, 5.99, 4.816], [8.314, 3.152, 4.12], [7.054, 2.366, 3.087], [4.944, 2.21, 4.511], [6.192, 4.923, 0.826], [3.021, 5.939, 1.86], [1.306, 1.837, 0.693], [0.13, 2.037, 2.858], [6.322, 2.297, 1.386], [3.881, 4.572, 3.84], [0.16, 7.74, 0.254], [8.338, 0.855, 0.647], [2.092, 1.135, 6.985], [6.036, 3.547, 7.693], [5.936, 3.627, 2.929], [2.605, 0.819, 2.986], [2.834, 3.119, 3.746]], "C": [[3.131, 1.211, 5.606], [2.351, 4.75, 8.552], [2.91, 7.245, 1.118], [2.922, 4.428, 5.011], [0.323, 5.451, 1.152], [4.772, 1.332, 8.145], [2.37, 7.136, 6.756], [6.793, 7.817, 5.575], [2.354, 1.687, 4.278], [7.595, 1.223, 2.042], [4.582, 7.824, 4.239], [6.212, 5.065, 2.502], [1.896, 7.883, 0.271], [0.832, 2.849, 1.741], [4.473, 3.151, 3.383], [6.209, 7.874, 6.992], [1.145, 0.257, 1.078], [6.946, 3.505, 0.617], [7.407, 3.086, 5.489], [7.189, 5.883, 3.136], [5.32, 2.141, 6.962], [5.624, 5.411, 5.45], [0.757, 7.564, 4.803], [5.899, 1.01, 0.445], [8.173, 1.524, 7.8], [4.91, 4.431, 8.472], [4.682, 2.65, 1.937], [3.856, 5.889, 3.171], [4.047, 8.562, 7.923], [8.0, 6.697, 1.185], [6.885, 6.645, 7.614], [1.041, 5.326, 8.416], [7.139, 0.585, 5.139], [5.48, 7.072, 1.201], [1.38, 8.552, 2.497], [8.318, 7.165, 7.367], [4.239, 2.359, 5.918], [4.702, 7.819, 6.853], [0.545, 1.317, 6.683], [7.923, 5.272, 4.183], [2.39, 2.159, 8.293], [3.274, 7.075, 3.922], [2.552, 8.37, 7.619], [2.746, 4.535, 1.323], [1.568, 4.929, 5.09], [7.705, 7.177, 2.636], [0.836, 1.764, 4.269], [6.65, 6.424, 0.492]]}}, "structure_relaxed_by_dft": {"cubic_cell_side_angstrom": 8.592, "positions_angstrom": {"B": [[7.566, 4.113, 6.753], [1.432, 5.441, 2.252], [4.101, 8.542, 5.542], [8.264, 7.591, 5.893], [6.966, 4.611, 5.218], [7.893, 3.033, 8.08], [2.235, 3.453, 7.495], [0.952, 4.641, 3.673], [1.296, 3.759, 6.159], [3.389, 3.606, 6.259], [5.044, 0.298, 3.246], [5.701, 6.918, 4.897], [6.822, 8.475, 2.592], [2.309, 7.247, 2.656], [5.438, 0.085, 1.532], [4.169, 5.105, 5.916], [6.464, 1.847, 5.889], [6.55, 5.399, 6.761], [4.161, 3.795, 1.033], [0.495, 4.112, 7.621], [1.911, 3.727, 2.461], [0.409, 7.674, 3.313], [2.219, 7.142, 5.169], [3.671, 1.836, 0.516], [3.689, 4.805, 7.584], [0.044, 0.853, 5.32], [3.743, 6.554, 6.725], [8.503, 3.858, 0.924], [4.214, 7.821, 0.688], [4.01, 1.042, 2.039], [5.142, 6.136, 2.368], [6.815, 0.606, 7.814], [0.316, 2.551, 5.578], [1.122, 6.641, 7.562], [6.221, 1.202, 4.051], [0.564, 5.918, 4.818], [7.968, 3.377, 4.087], [7.053, 2.31, 3.057], [4.92, 2.227, 4.5], [6.176, 4.929, 0.781], [3.041, 5.95, 1.823], [1.405, 1.821, 0.806], [0.131, 2.113, 2.947], [6.331, 2.313, 1.411], [3.855, 4.553, 3.791], [0.2, 7.686, 0.239], [8.345, 0.879, 0.678], [2.083, 1.16, 6.952], [6.035, 3.563, 7.735], [5.887, 3.542, 2.876], [2.614, 0.803, 3.004], [2.834, 3.114, 3.766]], "C": [[3.141, 1.238, 5.621], [2.384, 4.813, 8.574], [2.921, 7.262, 1.101], [2.989, 4.468, 5.025], [0.34, 5.431, 1.133], [4.778, 1.351, 8.148], [2.372, 7.149, 6.761], [6.783, 7.794, 5.554], [2.359, 1.682, 4.29], [7.56, 1.199, 2.033], [4.566, 7.809, 4.24], [6.202, 5.008, 2.482], [1.893, 7.894, 0.254], [0.846, 2.853, 1.782], [4.452, 3.145, 3.393], [6.194, 7.889, 6.981], [1.119, 0.243, 1.089], [6.948, 3.504, 0.628], [7.348, 3.093, 5.525], [7.225, 5.758, 3.054], [5.325, 2.172, 7.001], [5.659, 5.421, 5.439], [0.757, 7.449, 4.795], [5.932, 1.011, 0.427], [8.139, 1.498, 7.805], [4.898, 4.439, 8.473], [4.673, 2.642, 1.948], [3.895, 5.894, 3.166], [4.056, 8.567, 7.942], [8.017, 6.673, 1.176], [6.882, 6.684, 7.609], [1.095, 5.374, 8.425], [7.086, 0.598, 5.148], [5.552, 7.125, 1.27], [1.383, 8.516, 2.508], [8.315, 7.225, 7.364], [4.265, 2.36, 5.927], [4.7, 7.851, 6.843], [0.532, 1.322, 6.698], [8.013, 5.086, 4.06], [2.373, 2.221, 8.348], [3.248, 7.065, 3.918], [2.548, 8.428, 7.617], [2.758, 4.522, 1.335], [1.591, 4.845, 5.063], [7.709, 7.123, 2.64], [0.834, 1.784, 4.286], [6.654, 6.426, 0.482]]}}, "run_times": ["melt and quenches on learned NEPs in LAMMPS, and an anneal on PET-MAD-S 1.6, 6 runs (100 atoms): 4,508 to 6,473 s each on 4 vCPUs (AMD EPYC).", "r²SCAN+rVV10 relaxation in VASP, 6 runs (100 atoms): 276 to 836 s each on 16 vCPUs (AMD EPYC, Intel Xeon).", "r²SCAN response to a field in VASP, 3 runs (100 atoms): 490 to 884 s each on 16 vCPUs (AMD EPYC, Intel Xeon).", "r²SCAN+rVV10 force constants in VASP, 3 runs (100 atoms): 371 to 973 s each on 16 vCPUs (AMD EPYC, Intel Xeon).", "r²SCAN+rVV10 elastic constants in VASP, 6 runs (100 atoms): 525 to 1,221 s each on 16 vCPUs (AMD EPYC, Intel Xeon).", "HSE06 levels in VASP, 4 runs (100 atoms): 29 to 61 s each on 16 vCPUs (AMD EPYC, Intel Xeon).", "r²SCAN optical spectrum in VASP, 4 runs (100 atoms): 181 to 189 s each on 16 vCPUs (AMD EPYC).", "r²SCAN response to a field in VASP, with no result: 1,075 s on 16 vCPUs (Intel Xeon)."]}